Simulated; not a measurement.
{"formula": "CaMgNiF6", "space_group": "P-31c", "property": "lattice thermal conductivity", "of": {"temperature_K": 300}, "method": {"name": "the phonons' Boltzmann equation with three-phonon, four-phonon and isotope scattering but none by spins, and wave-like tunnelling between branches, on forces from r²SCAN+U", "program": "The DFT code, phono3py 4.13 and FourPhonon 1.3, with our own scripts for the force constants", "known_error": "In our test of r²SCAN near 300 K on 44 crystals that are bonded in three dimensions, it lay typically 13% above single crystals' measured values and 50% above polycrystals', and one in ten was off by a factor of 2. None of those was a metal or a magnet, or held hydrogen."}, "notes": ["The crystal is taken as perfectly ordered, and any mixing of its elements on one kind of site, as in a solid solution, would usually lower the conductivity, and greatly if their masses differ widely.", "The conductivity is a mean over directions, for the perfect lattice as it is at 0 K, whether or not that survives to this temperature.", "The force constants were fitted to the forces in 78 randomly displaced supercells, with Born charges found by perturbation theory with PBEsol+U, on the crystal as relaxed in that, with a U of 6.2 eV on Ni.", "The forces are those of the ferromagnetic state that was calculated, at 0 K. Heat that the spins carry is left out, and so is their scattering of phonons. That scattering would lower the lattice's part, above all where the spins are disordered. In our test at 300 K, MnF₂, MnO and MnTe, and NiO and Fe₂O₃ with a U, came out at 0.7 to 1.4 times their measured conductivities, but Cr₂O₃ at 3.4 times.", "The strongest bonds set the cubic forces' share, which says little of a loosely held atom.", "The carriers' medians are weighted by the heat that each mode carries, and that of the free path needn't be the product of the other two. These medians follow whichever modes still carry the heat, so more scattering can raise them.", "Branches are counted from the lowest at each wavevector.", "The phonons' mesh has 405 wavevectors, and a listed mode's share of the heat is that of all its equivalent wavevectors together. The modes nearest Γ also stand for the longer waves that the mesh misses, so their shares, and those of the lowest frequencies, depend on the mesh.", "Tunnelling between branches is in the conductivity, and is left out of the shares of the heat and of the medians.", "The heat capacity and the diffusivity too are the vibrations' alone.", "Wavevectors q are in the reciprocal axes of the conventional cell.", "The remaining notes are on the crystal's structure and ground state.", "In our tests on five chlorides and bromides, the gap in r²SCAN with a U was up to 1.5 eV too narrow. We have tested no fluoride, whose gap may be several eV too narrow.", "r²SCAN+U can choose the wrong magnetic order, or give one to a crystal that really has none."], "caution": "The crystal's structure or ground state is in some doubt; see the notes after the results.", "values": {"conductivity_W_per_m_K": 7.3, "conductivity_by_axis_W_per_m_K": {"a": 8.2, "b": 8.2, "c": 5.7}, "isotopically_pure_conductivity_W_per_m_K": 7.4, "conductivity_in_100_nm_grains_W_per_m_K": 5.3, "conductivity_by_axis_within_one_100_nm_grain_W_per_m_K": {"a": 5.9, "b": 5.9, "c": 4.1}, "frequency_below_which_heat_is_carried_in_100_nm_grains_cm-1": {"50%": 90, "90%": 240}, "percent_of_heat_by_the_lowest_three_branches_in_100_nm_grains": 48, "lattice_thermal_diffusivity_mm2_per_s": 2.7, "isochoric_heat_capacity_MJ_per_m3_K": 2.76, "heat_carriers": {"median_free_path_nm": 25, "median_speed_km_per_s": 2.9, "median_lifetime_ps": 7.8, "percent_of_heat_capacity_that_carries_half_the_heat": 1.3}, "frequency_below_which_heat_is_carried_cm-1": {"50%": 71, "90%": 200}, "percent_of_heat_by_frequency_cm-1": {"0 to 50": 26, "50 to 100": 41, "100 to 150": 15, "150 to 200": 8, "200 to 250": 4, "250 to 300": 3, "over 300": 4}, "percent_of_heat_by_branch": {"1": 21, "2": 19, "3": 21, "4": 5, "5": 6, "6": 3, "7 to 54": 26}, "modes_that_carry_the_most_heat": [{"branch": 3, "at": "q = (1/9, 0, 0)", "equivalent_wavevectors": 6, "frequency_cm-1": 52, "speed_km_per_s": 6.2, "lifetime_ps": 26, "percent_of_heat": 7.7}, {"branch": 1, "at": "q = (1/9, 0, 1/5)", "equivalent_wavevectors": 12, "frequency_cm-1": 30, "speed_km_per_s": 3.0, "lifetime_ps": 51, "percent_of_heat": 5.7}, {"branch": 3, "at": "q = (1/9, 0, 1/5)", "equivalent_wavevectors": 12, "frequency_cm-1": 67, "speed_km_per_s": 5.7, "lifetime_ps": 11, "percent_of_heat": 4.3}, {"branch": 2, "at": "q = (1/9, 0, 1/5)", "equivalent_wavevectors": 12, "frequency_cm-1": 36, "speed_km_per_s": 3.7, "lifetime_ps": 24, "percent_of_heat": 4.0}, {"branch": 2, "at": "q = (1/9, 0, 0)", "equivalent_wavevectors": 6, "frequency_cm-1": 33, "speed_km_per_s": 3.9, "lifetime_ps": 27, "percent_of_heat": 3.0}, {"branch": 1, "at": "q = (1/9, 0, 0)", "equivalent_wavevectors": 6, "frequency_cm-1": 24, "speed_km_per_s": 2.9, "lifetime_ps": 47, "percent_of_heat": 2.9}, {"branch": 3, "at": "q = (0, 0, 1/5)", "equivalent_wavevectors": 2, "frequency_cm-1": 36, "speed_km_per_s": 5.1, "lifetime_ps": 43, "percent_of_heat": 2.5}, {"branch": 1, "at": "q = (1/9, 0, 2/5)", "equivalent_wavevectors": 12, "frequency_cm-1": 44, "speed_km_per_s": 2.9, "lifetime_ps": 20, "percent_of_heat": 1.7}], "heat_capacity_weighted_anharmonic_linewidth_percent_of_frequency": 1.6, "cubic_forces_at_classical_thermal_displacements_percent_of_harmonic": 21, "four_phonon_percent_of_heat_carrying_phonons_scattering": 7, "tunnelling_percent_of_conductivity": 8}, "structure": {"cell": {"a": 5.177, "c": 9.76}, "sites": [["Ca", "2b", 0, 0, 0], ["Mg", "2c", "1/3", "2/3", 0.25], ["Ni", "2d", "2/3", "1/3", 0.25], ["F", "12i", 0.0036, 0.3555, 0.139]], "relaxed_in": "r²SCAN+U (U = 2.4 eV on Ni)", "starting_structure": "a calculated one from the Alexandria database"}, "ground_state": {"method": "r²SCAN+U", "program": "dft", "energy_above_hull_meV_per_atom": 20, "magnetic_order": "ferromagnetic", "kind_of_order_is_decided_in_this_method": false}, "notes_on_the_results": {"notes": ["The conductivity would be 7% higher without four-phonon scattering, and unchanged in the relaxation-time approximation.", "Our own correction for the longest sound waves, which phono3py's mesh samples poorly, gives 12% of the conductivity.", "The grains' walls are taken to scatter every phonon. The conductivity in grains includes 0.56 W/(m K) of tunnelling, which was calculated again with the walls' scattering added to the modes' widths. The values by axis within one grain include tunnelling.", "Tunnelling isn't calculated again for the mean values without four-phonon scattering and with one isotope of each element, but is held at 0.56 W/(m K).", "By the fitted force constants, the lowest optical mode at Γ is 99 cm⁻¹, moving the atoms mostly perpendicular to c, with 57% of its kinetic energy on F, 33% on Ni and 11% on Mg; and the lowest mode of the waves that double the cell, at A, is 62 cm⁻¹, moving the atoms mostly perpendicular to c, with 51% of its kinetic energy on F, 26% on Ni, 13% on Ca and 10% on Mg. A mode can be low because its atoms are heavy, so these shares needn't show which atom is held most loosely.", "A separate calculation of its harmonic spectrum, by frozen waves, found no imaginary mode at its own wavevectors.", "The remaining notes are on the crystal's structure and ground state.", "The magnetic order is undecided, since the lowest states are too close to rank with confidence."]}, "run_times": {"this_property": ["Drawing of randomly displaced supercells: 2 s on 4 vCPUs (AMD EPYC).", "r²SCAN+U single point, 82 runs (spin-polarised): from 7 s (54 atoms, 6 k-points) to 46 s (90 atoms, 2×2×2 k-mesh) on 16 vCPUs (AMD EPYC), summing to 31 min.", "PBEsol+U single point, 2 runs (18 atoms, spin-polarised): 10 s (48 k-points) and 20 s (196 k-points) on 4 vCPUs (AMD EPYC).", "PBEsol+U relaxation (18 atoms, 48 k-points, spin-polarised, 5 steps): 16 s on 4 vCPUs (AMD EPYC).", "PBEsol+U single point with band energies, 3 runs (18 atoms, 196 k-points, spin-polarised): from 12 s (bands at 45 k-points) to 15 s (bands at 53 k-points) on 16 vCPUs (AMD EPYC), summing to 39 s.", "PBEsol+U DFPT permittivity and Born charges with their ground state (18 atoms, 48 k-points, further k-points of its own for the field's response, spin-polarised): 25 s on 16 vCPUs (AMD EPYC).", "phono3py and FourPhonon, phonon Boltzmann transport with three-phonon scattering and randomly sampled four-phonon processes, after a fit of force constants to given forces (18 atoms, 405 three-phonon q-points): 3.1 min on 16 vCPUs (Intel Xeon).", "Together these used 9.6 vCPU-hours."]}}